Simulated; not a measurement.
{"formula": "Na2ReF6", "space_group": "P4_2/mnm", "property": "band gap", "method": {"name": "HSE06, without phonons or spin–orbit coupling", "program": "dft", "known_error": "In our one test on a magnet of a 4d or 5d metal HSE06's gap was about 2 eV wider than the measured one, and in 44 magnetic insulators of 3d metals it missed by 0.7 eV on average."}, "notes": ["The least direct gap is taken within one spin.", "Excitations within a partly filled d shell can absorb light far below this gap.", "Spin–orbit coupling, which is left out, may change this gap.", "The remaining notes are on the crystal's structure and ground state.", "The magnetic orders were compared without spin–orbit coupling, which is strong on Re, and can change which is lowest.", "r²SCAN can choose the wrong magnetic order, or give one to a crystal that really has none."], "caution": "The crystal's structure or ground state is in some doubt; see the notes after the results.", "structure": {"cell": {"a": 5.007, "c": 10.098}, "sites": [["Na", "4e", 0, 0, 0.3359], ["Re", "2a", 0, 0, 0], ["F", "4f", 0.2773, 0.2773, 0], ["F", "8j", 0.316, 0.316, 0.3545]], "relaxed_in": "r²SCAN", "starting_structure": "a calculated one from the Open Quantum Materials Database"}, "values": {"band_gap_eV": 4.05, "gap_type": "between opposite spins", "valence_top_at": "Z", "conduction_bottom_at": "Γ", "least_direct_gap_eV": 5.43, "least_direct_gap_at": "Γ", "band_gap_with_spin_orbit_eV": null}, "ground_state": {"method": "r²SCAN", "program": "dft", "energy_above_hull_meV_per_atom": 0, "band_gap_eV": 2.57, "band_gap_with_spin_orbit_eV": 2.34, "magnetic_order": "ferromagnetic", "kind_of_order_is_decided_in_this_method": false}, "notes_on_the_results": {"notes": ["The valence top is in the majority spin, and the conduction bottom in the other.", "HSE06 with spin–orbit coupling isn't set up here for magnets. The change that the coupling makes in r²SCAN would leave a gap of 3.82 eV, but what it does to this partly filled shell there needn't hold in HSE06.", "The remaining notes are on the crystal's structure and ground state.", "The magnetic order is undecided, since the lowest states are too close to rank with confidence."]}, "run_times": {"this_property": ["HSE06 single point (18 atoms, 32 k-points, spin-polarised): 19 s on 16 vCPUs (AMD EPYC)."]}}